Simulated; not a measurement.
{"formula": "IrAsCl2", "space_group": "P3m1", "property": "effective masses", "method": {"name": "r²SCAN+rVV10 without spin–orbit coupling or phonons, as the bare bands' conductivity masses, averaged over each edge's carriers at 300 K", "program": "The DFT code and BoltzTraP2 26.3.1", "known_error": "We have no test on the edges of a gap that may lie between d levels, whose masses depend strongly on the functional."}, "notes": ["A carrier's mass is the harmonic mean over directions.", "The distance to the next band is the least at one k-point, among the states within 0.1 eV of the edge.", "Spin–orbit coupling on its heavy atoms can change the masses markedly.", "Coordinates of k are in the reciprocal axes of the conventional cell.", "The remaining notes are on the crystal's structure and ground state.", "In our tests on compounds of Rh, Ir, Pd, Pt or Au with oxygen or a halogen, the gap in r²SCAN+rVV10 was typically 30 to 50% narrower than HSE06's, which may itself be too wide.", "With spin–orbit coupling a gap in r²SCAN+rVV10 is usually too narrow, so it needn't be nearer the real one than the gap without."], "values": {"electron_mass_mₑ": 0.68, "electron_masses_by_direction_mₑ": {"in the ab plane": 0.64, "along c": 0.78}, "electron_density_of_states_mass_mₑ": 1.0, "effective_density_of_conduction_states_at_300_K_per_cm3": 2.6e+19, "conduction_bottom_at": "H", "distance_to_the_next_conduction_band_eV": 1.1, "hole_mass_mₑ": 2.0, "hole_masses_by_direction_mₑ": {"in the ab plane": 1.8, "along c": 2.5}, "hole_density_of_states_mass_mₑ": 8.7, "effective_density_of_valence_states_at_300_K_per_cm3": 6.4e+20, "valence_top_at": "near k = (0.27, 0, 0.15)", "distance_to_the_next_valence_band_eV": 0.04}, "structure": {"cell": {"a": 3.642, "c": 7.587}, "sites": [["Ir", "1a", 0, 0, 0], ["As", "1b", "1/3", "2/3", 0.1402], ["Cl", "1b", "1/3", "2/3", 0.4243], ["Cl", "1c", "2/3", "1/3", 0.8017]], "relaxed_in": "r²SCAN+rVV10", "starting_structure": "a calculated one from the Alexandria database"}, "ground_state": {"method": "r²SCAN+rVV10", "program": "dft", "energy_above_hull_meV_per_atom": 45, "magnetic_order": "none"}, "run_times": {"this_property": ["r²SCAN+rVV10 single point with band energies, 6 runs (4 atoms, 144 k-points): from 5 s (bands at 1 k-point) to 19 s (bands at 320 k-points) on 4 vCPUs (Intel Xeon), summing to 73 s.", "BoltzTraP2, band interpolation and Boltzmann transport (4 atoms, 3 bands, 577 irreducible k-points): 15 s on 4 vCPUs (AMD EPYC).", "Together these used 5.9 vCPU-minutes."]}}